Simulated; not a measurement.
{"formula": "SmFeB4", "space_group": "Pbam", "property": "magnetic ordering temperature, exchange couplings and magnons", "method": {"name": "r²SCAN linear response, with a classical Monte Carlo", "program": "Our DFT code and UppASD 6.0.2"}, "notes": ["The spins are turned slightly, with all the electrons free to relax, and the energy is mapped on E = −Σ J e·e over pairs of unit vectors, so a positive J favours parallel spins.", "The Curie–Weiss temperature is much rougher than an ordering temperature, and can have the wrong sign where couplings compete.", "A coupling's neighbours are the number of such pairs that an atom of its first site has, on average.", "The remaining notes are on the crystal's structure and ground state.", "A real form can lie above another if it is made at high pressure or temperature. DFT can also misrank two forms, as r²SCAN puts rutile above anatase, and hcp Co above bcc.", "Sm is calculated as trivalent, with its 4f electrons held in the core, so their moment and levels are left out. Its PAW file is pslibrary's, regenerated with an added f projector that was set by agreement with VASP.", "r²SCAN puts the magnetic metals Cr, Fe and Co too low in energy beside many of their compounds, so one that has been made can seem unstable, most of all where that element is among its competing phases.", "r²SCAN can give a metal moments that are too large, or that the real one lacks, and can choose the wrong order."], "caution": "The crystal's structure or ground state is in some doubt; see the notes after the results.", "values": {"curie_temperature_without_4f_moments_K": 238, "mean_field_temperature_without_4f_moments_K": 1080, "curie_weiss_temperature_without_4f_moments_K": 1080, "model_keeps_the_order": true, "magnon_bandwidth_meV": 708, "spin_wave_stiffness_meV_Å2": 382, "exchange_stiffness_pJ_per_m": 4.0, "mean_spins_with_what_they_induce_μB": {"Fe": 1.55}, "chief_couplings": [{"pair": "Fe–Fe", "distance_Å": 2.44, "neighbours": 1, "J_meV": 233.9}, {"pair": "Fe–Fe", "distance_Å": 3.49, "neighbours": 2, "J_meV": 0.27}, {"pair": "Fe–Fe", "distance_Å": 4.25, "neighbours": 2, "J_meV": 12.0}, {"pair": "Fe–Fe", "distance_Å": 4.88, "neighbours": 2, "J_meV": -9.1}, {"pair": "Fe–Fe", "distance_Å": 5.96, "neighbours": 2, "J_meV": 4.7}, {"pair": "Fe–Fe", "distance_Å": 5.96, "neighbours": 4, "J_meV": 1.1}, {"pair": "Fe–Fe", "distance_Å": 6.0, "neighbours": 4, "J_meV": 3.6}, {"pair": "Fe–Fe", "distance_Å": 6.91, "neighbours": 4, "J_meV": -2.5}, {"pair": "Fe–Fe", "distance_Å": 6.91, "neighbours": 4, "J_meV": -1.8}]}, "structure": {"cell": {"a": 5.962, "b": 11.552, "c": 3.487}, "sites": [["Sm", "4g", 0.126, 0.1505, 0], ["Fe", "4g", 0.1267, 0.4172, 0], ["B", "4h", 0.0223, 0.6887, 0.5], ["B", "4h", 0.1115, 0.5459, 0.5], ["B", "4h", 0.1411, 0.9668, 0.5], ["B", "4h", 0.2223, 0.8178, 0.5]], "relaxed_in": "r²SCAN", "starting_structure": "a measured one from the Crystallography Open Database"}, "ground_state": {"method": "r²SCAN", "program": "our DFT code", "energy_above_hull_meV_per_atom": 34, "magnetic_order_without_4f_moments": "ferromagnetic", "kind_of_order_is_decided_in_this_method": false}, "notes_on_the_results": {"notes": ["In this calculation it is a metal. The 4f spins of Sm are left out, since those electrons are held in the core. So these results are for the other spins alone. In the real crystal the 4f spins couple to those, which can change the order, its temperature and its magnons, most where the other spins' own couplings are weak.", "All of one atom's couplings add up to: Fe +280 meV. The model fades them out between 12 and 24 Å, and each sum is of the faded ones, though the chief couplings are given whole.", "In the model this order is stable against every small turn, so no spiral, canting or other order lies lower.", "The magnons are from linear spin-wave theory without anisotropy. Their stiffness is the geometric mean of three principal values that run from 200 to 980 meV Å². The higher magnons would be broadened by the electrons' spin flips.", "The response is on a k-mesh of 490 points, with a smearing of 0.1 eV.", "A metal's distant couplings converge slowly. In our test on 142 metals of up to 16 atoms, by the force theorem, a k-mesh 1.5 times as fine, with the couplings faded out by 36 Å, changed the mean-field temperature by a median 1%. It changed those stiffnesses and magnon speeds that we would give as values by a median 3%, and one in ten by over 14%, and it reversed the order's stability against small turns in 9 of the metals.", "The remaining notes are on the crystal's structure and ground state.", "Another structure of this formula, one built by analogy with a form of SmNiB₄, in space group I4/mmm, lies 6 meV per atom below the crystal.", "The magnetic order is undecided, since the lowest states are too close to rank with confidence."]}, "run_times": {"this_property": ["Our DFT code, r²SCAN single point (24 atoms, 64 k-points, spin-polarised, light settings): 26 s on 4 vCPUs (AMD EPYC).", "Our DFT code, r²SCAN single point with exchange couplings (24 atoms, 490 k-points, spin-polarised): 12 min on 16 vCPUs (Intel Xeon).", "UppASD, classical Heisenberg Monte Carlo temperature scan with the model's ground state and spin waves (4 spins and 1,908 couplings per cell, supercells of some thousands of spins): 9.1 min on 2 vCPUs (AMD EPYC).", "Together these used 3.5 vCPU-hours."]}}